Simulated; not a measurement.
{"material": "amorphous SiO₂/largely crystalline HfO₂ with an oxide layer of 75% V and 25% Lu", "family": "dipole layers between amorphous silica and largely crystalline hafnia", "design": {"dopant": "Lu", "codopant": "V", "share": 75}, "added_cations_1e14_per_cm2": {"Lu": 1.81, "V": 5.44}, "method": "Learned potentials made this structure. NEP89 quenched the two films, and PET-MAD relaxed them, and then, with every mass set to 25 u, melted the middle of the stack at 5000 K, held it at 3200 K for 4.5 ps, cooled it to 1400 K in 9 ps and then to 100 K, and relaxed it. r²SCAN at 500 eV (PAW, Γ point, dipole correction) then relaxed it for up to 12 steps, towards 0.12 eV/Å. Atoms tagged 0 stayed where the potentials put them, and those tagged 2 moved as one body. The undoped stacks' and crystalline oxides' values were calculated beforehand in the DFT code, with the same PAW files. A threshold shift is the vacuum step of a blank, which is the same stack with a layer of HfO₂, less this stack's.", "check_against_measurements": "This method missed its check: for six elements, differences between mean shifts were 0.32 V off, where 0.25 was allowed and predicting no change gives 0.44. That supports a large change's direction, and not its size. The other quantities are unchecked. No measured shift was compared for Lu. No measured shift was compared for V.", "limits": "There is no silicon channel, gate metal or fixed charge, and the layer was put at the interface by hand. The potentials have no explicit long-range electrostatics. PET-MAD's energies favour large dipoles more than r²SCAN's do, so it probably exaggerates differences between layers. The slab's free faces can set its gap. The melt's height is fixed by an assumed volume for each oxide, which the added thickness mostly repeats.", "note": "This is one small glass. Its step scatters from glass to glass by 0.6 to 1.2 V, depending on the layer, so only the mean of many is a prediction. A state's shares are as the DFT code divides it among the atoms, and another division would give other shares.", "zero_of_the_shifts": "The blank only adds HfO₂ to HfO₂, which should shift nothing, yet its vacuum step lies 0.26 ± 0.05 V from that of the stack with no layer, for an unknown cause. So the zero of these shifts is unsure by about that much, and those from the blank were mostly more negative than the measured ones. This layer's mean shift is negative from the blank and positive from the stack with no layer, so the calculation doesn't show which way it moves a threshold.", "threshold_shift_of_all_cells_V": {"mean": -0.112, "standard_error": 0.066, "cells": 127, "mean_from_the_stack_with_no_layer": 0.15}, "r2SCAN": {"vacuum_step_hafnia_less_silica_eV": 0.067, "slab_gap_eV": 1.628, "highest_filled_state_shares": {"O": 0.96, "Si": 0.0, "Hf": 0.04, "V": 0.0, "Lu": 0.0}, "lowest_empty_state_shares": {"O": 0.26, "Si": 0.02, "Hf": 0.01, "V": 0.71, "Lu": 0.01}, "threshold_shift_V": -1.694, "largest_force_left_eV_per_angstrom": 0.094, "dopants": {"Lu": {"effective_coordination_number": 3.83, "oxygen_bond_angstrom": 2.116, "share_of_its_oxygens_on_Si": 0.75, "share_of_its_oxygens_on_Hf": 0.25}, "V": {"effective_coordination_number": 3.74, "oxygen_bond_angstrom": 1.71, "share_of_its_oxygens_on_Si": 0.19, "share_of_its_oxygens_on_Hf": 0.73}}, "Si_O_Si_bridges": 40, "oxygens_on_one_Si": 16, "O_O_bonds": 0}, "structure_from_the_learned_potentials": {"cell_angstrom": [10.5, 10.5, 30.0], "elements": "O O O Si O Si Si Si O O O O O O Si O Si Si O O O O O O Si O Si O O Si Si Si O Si O O O Si Si O O O O O O O O Si O O O Si O Si O O O O O O Si O Si O Si O Si O Si O Si O O O O O O O Hf O O O O O O Hf Hf Hf O Hf O Hf O O Hf O O O O O O O O O O Hf O O Hf O O O O Hf O Hf Hf O O O O Hf O Hf O O Hf O O O Hf Hf O O Hf Hf Hf Hf O Hf Hf O O Hf O O O O O V O O O O O O O O V O O Lu V V V O Lu O V O", "tags": "10100011111111100111100011000101010111110011101110101110000000100111000011211211212212221111122212121121122211221111222221211221111121222221222111111111111111111111111111", "positions_angstrom": [[5.732, 6.899, 11.586], [4.009, 0.845, 5.851], [0.995, 4.356, 12.539], [4.506, 9.771, 5.966], [3.148, 3.468, 6.318], [2.521, 4.906, 6.914], [3.568, 4.853, 9.814], [9.235, 2.942, 9.353], [4.242, 2.353, 12.499], [10.436, 6.008, 10.49], [1.63, 1.906, 12.027], [8.654, 6.784, 12.266], [2.724, 5.976, 10.592], [6.821, 8.912, 13.772], [5.757, 2.624, 11.975], [4.399, 2.02, 8.211], [7.486, 9.611, 6.157], [4.836, 1.143, 9.545], [6.183, 4.194, 12.296], [3.472, 0.867, 10.411], [6.498, 7.675, 16.203], [7.993, 0.663, 6.016], [10.472, 0.589, 6.4], [8.596, 8.468, 5.743], [9.416, 5.83, 17.781], [7.692, 6.105, 9.94], [9.773, 7.464, 6.299], [3.448, 8.718, 5.254], [9.188, 4.302, 8.428], [3.084, 2.113, 11.368], [3.411, 1.947, 6.913], [8.989, 6.741, 10.7], [0.634, 7.739, 5.409], [0.476, 3.02, 11.809], [2.069, 1.305, 7.571], [3.087, 8.999, 16.904], [1.442, 7.071, 12.49], [5.915, 8.648, 15.034], [1.366, 6.773, 10.915], [8.187, 2.621, 10.541], [2.666, 6.396, 6.206], [0.243, 10.16, 8.796], [9.228, 8.319, 10.238], [3.076, 3.447, 10.416], [8.961, 0.26, 11.915], [9.349, 5.873, 6.226], [5.686, 10.232, 9.587], [10.375, 7.259, 15.314], [1.316, 8.095, 9.969], [8.902, 1.745, 8.294], [5.686, 2.224, 10.407], [9.834, 4.478, 6.939], [5.177, 5.048, 9.937], [8.414, 1.727, 11.92], [0.144, 3.012, 10.204], [1.863, 9.152, 7.094], [10.144, 7.732, 7.875], [6.03, 9.548, 5.384], [9.42, 3.087, 6.134], [0.948, 4.583, 7.088], [9.185, 1.55, 6.694], [3.348, 5.159, 8.272], [6.089, 6.372, 10.074], [7.209, 9.273, 7.72], [2.166, 7.961, 5.98], [6.975, 1.833, 12.68], [10.486, 8.616, 9.2], [9.54, 2.783, 12.623], [1.078, 0.036, 7.456], [4.611, 9.432, 7.563], [5.838, 8.989, 8.518], [5.655, 7.423, 8.906], [4.498, 0.839, 18.029], [9.51, 6.17, 19.352], [1.619, 4.338, 24.693], [7.895, 5.242, 17.463], [5.856, 7.781, 21.118], [4.058, 0.829, 24.743], [8.318, 3.19, 16.863], [4.288, 6.691, 18.091], [1.654, 2.592, 22.737], [9.749, 1.79, 16.432], [1.618, 0.838, 24.69], [6.87, 7.833, 24.694], [8.212, 0.501, 20.752], [5.495, 4.333, 23.22], [0.247, 4.335, 23.218], [8.164, 6.082, 24.318], [1.211, 9.078, 19.412], [1.626, 4.184, 17.585], [4.418, 8.094, 14.613], [1.586, 2.521, 20.662], [9.631, 10.404, 18.541], [4.06, 4.331, 24.744], [5.495, 0.831, 23.221], [9.308, 0.834, 24.746], [1.569, 7.254, 15.263], [1.656, 9.583, 22.736], [8.088, 3.717, 15.039], [9.311, 4.333, 24.743], [10.161, 4.503, 17.148], [0.178, 7.746, 21.19], [9.627, 2.586, 22.928], [2.826, 0.999, 20.017], [6.776, 10.02, 18.451], [8.162, 9.581, 24.319], [9.632, 9.586, 22.93], [4.378, 2.581, 22.93], [6.687, 9.708, 20.527], [0.606, 4.356, 21.088], [6.905, 6.084, 22.734], [9.63, 6.084, 22.924], [3.564, 3.312, 17.662], [1.81, 5.621, 13.825], [3.319, 3.513, 20.434], [7.759, 6.372, 20.686], [8.161, 2.583, 24.321], [4.38, 9.58, 22.928], [6.906, 9.578, 22.737], [6.87, 4.335, 24.69], [1.62, 7.832, 24.687], [2.678, 10.01, 18.646], [1.656, 6.08, 22.731], [6.037, 6.128, 17.255], [2.364, 4.403, 15.583], [4.38, 6.081, 22.927], [0.244, 0.837, 23.22], [4.403, 8.977, 19.458], [0.323, 0.9, 21.105], [6.282, 3.025, 19.446], [10.018, 9.615, 20.412], [7.853, 2.563, 20.486], [9.312, 7.832, 24.74], [6.34, 6.292, 19.298], [0.247, 7.832, 23.215], [5.498, 7.831, 23.221], [2.911, 6.08, 24.316], [2.91, 2.583, 24.319], [4.06, 7.83, 24.744], [1.191, 6.188, 20.499], [2.912, 9.58, 24.318], [6.904, 2.582, 22.738], [6.867, 0.832, 24.69], [4.516, 2.166, 19.675], [5.661, 10.075, 15.81], [5.519, 0.882, 21.008], [5.38, 4.673, 16.088], [8.111, 4.46, 20.996], [3.22, 6.765, 20.526], [4.575, 7.296, 19.703], [8.95, 2.478, 18.811], [6.817, 1.838, 16.893], [2.299, 9.91, 14.531], [0.94, 2.73, 18.743], [9.762, 8.484, 14.554], [10.267, 5.807, 14.511], [4.334, 2.29, 15.231], [1.63, 5.768, 18.602], [2.846, 8.642, 15.289], [1.398, 0.638, 17.516], [3.874, 5.496, 13.447], [8.639, 8.914, 12.905], [5.986, 0.422, 17.269], [10.367, 1.287, 17.929], [5.485, 5.719, 12.904], [8.296, 8.394, 20.443], [8.622, 4.831, 13.501], [9.813, 7.084, 16.826], [4.004, 3.624, 16.002], [6.626, 6.019, 14.021]]}, "structure_after_r2SCAN": {"cell_angstrom": [10.5, 10.5, 30.0], "elements": "O O O Si O Si Si Si O O O O O O Si O Si Si O O O O O O Si O Si O O Si Si Si O Si O O O Si Si O O O O O O O O Si O O O Si O Si O O O O O O Si O Si O Si O Si O Si O Si O O O O O O O Hf O O O O O O Hf Hf Hf O Hf O Hf O O Hf O O O O O O O O O O Hf O O Hf O O O O Hf O Hf Hf O O O O Hf O Hf O O Hf O O O Hf Hf O O Hf Hf Hf Hf O Hf Hf O O Hf O O O O O V O O O O O O O O V O O Lu V V V O Lu O V O", "tags": "10100011111111100111100011000101010111110011101110101110000000100111000011211211212212221111122212121121122211221111222221211221111121222221222111111111111111111111111111", "positions_angstrom": [[5.648, 6.96, 11.605], [4.009, 0.845, 5.851], [0.954, 4.455, 12.702], [4.506, 9.771, 5.966], [3.148, 3.468, 6.318], [2.521, 4.906, 6.914], [3.531, 4.876, 9.83], [9.213, 2.958, 9.369], [4.141, 2.302, 12.549], [10.366, 6.071, 10.619], [1.537, 1.998, 12.057], [8.611, 6.991, 12.348], [2.649, 5.98, 10.594], [6.775, 9.202, 13.902], [5.635, 2.664, 12.036], [4.399, 2.02, 8.211], [7.486, 9.611, 6.157], [4.786, 1.152, 9.575], [5.917, 4.263, 12.335], [3.394, 0.895, 10.408], [6.457, 7.995, 16.308], [7.993, 0.663, 6.016], [10.472, 0.589, 6.4], [8.596, 8.468, 5.743], [9.365, 6.275, 17.968], [7.655, 6.133, 10.061], [9.773, 7.464, 6.299], [3.448, 8.718, 5.254], [9.188, 4.302, 8.428], [2.998, 2.128, 11.391], [3.411, 1.947, 6.913], [8.934, 6.845, 10.788], [0.634, 7.739, 5.409], [0.416, 3.157, 11.895], [2.069, 1.305, 7.571], [2.92, 9.457, 17.014], [1.447, 7.166, 12.526], [5.876, 9.022, 15.193], [1.327, 6.815, 10.971], [8.121, 2.68, 10.523], [2.666, 6.396, 6.206], [0.243, 10.16, 8.796], [9.17, 8.372, 10.198], [3.049, 3.475, 10.45], [8.929, 0.428, 11.962], [9.349, 5.873, 6.226], [5.647, 10.24, 9.587], [10.378, 7.558, 15.436], [1.274, 8.105, 9.984], [8.902, 1.745, 8.294], [5.616, 2.225, 10.47], [9.834, 4.478, 6.939], [5.139, 5.084, 9.949], [8.343, 1.882, 11.952], [0.081, 3.116, 10.279], [1.863, 9.152, 7.094], [10.144, 7.732, 7.875], [6.03, 9.548, 5.384], [9.42, 3.087, 6.134], [0.948, 4.583, 7.088], [9.185, 1.55, 6.694], [3.348, 5.159, 8.272], [6.046, 6.402, 10.12], [7.209, 9.273, 7.72], [2.166, 7.961, 5.98], [6.918, 1.977, 12.731], [10.458, 8.625, 9.201], [9.437, 2.97, 12.653], [1.078, 0.036, 7.456], [4.611, 9.432, 7.563], [5.838, 8.989, 8.518], [5.655, 7.423, 8.906], [4.415, 1.254, 18.173], [9.44, 6.671, 19.528], [1.498, 4.848, 24.913], [7.837, 5.706, 17.653], [5.731, 8.295, 21.318], [3.937, 1.339, 24.963], [8.211, 3.639, 17.107], [4.214, 7.169, 18.27], [1.533, 3.102, 22.956], [9.64, 2.252, 16.662], [1.497, 1.348, 24.909], [6.75, 8.343, 24.914], [8.115, 1.008, 20.982], [5.375, 4.843, 23.44], [0.126, 4.845, 23.437], [8.043, 6.592, 24.537], [1.099, 9.554, 19.595], [1.549, 4.603, 17.807], [4.36, 8.528, 14.783], [1.504, 3.0, 20.893], [9.524, 10.887, 18.771], [3.94, 4.841, 24.964], [5.374, 1.341, 23.441], [9.187, 1.344, 24.965], [1.562, 7.545, 15.337], [1.535, 10.093, 22.955], [8.056, 4.05, 15.226], [9.19, 4.843, 24.963], [10.094, 4.93, 17.355], [0.083, 8.235, 21.407], [9.506, 3.096, 23.147], [2.71, 1.466, 20.165], [6.67, 10.431, 18.67], [8.041, 10.091, 24.539], [9.511, 10.096, 23.15], [4.258, 3.091, 23.15], [6.605, 10.216, 20.769], [0.528, 4.852, 21.298], [6.785, 6.594, 22.954], [9.509, 6.594, 23.144], [3.484, 3.687, 17.88], [1.748, 5.808, 13.968], [3.247, 3.963, 20.639], [7.676, 6.877, 20.912], [8.04, 3.093, 24.54], [4.259, 10.09, 23.147], [6.786, 10.088, 22.956], [6.749, 4.845, 24.91], [1.499, 8.342, 24.907], [2.554, 10.474, 18.797], [1.536, 6.59, 22.951], [5.957, 6.556, 17.486], [2.308, 4.758, 15.779], [4.26, 6.591, 23.147], [0.124, 1.347, 23.44], [4.243, 9.44, 19.634], [0.223, 1.4, 21.318], [6.174, 3.517, 19.669], [9.932, 10.104, 20.643], [7.742, 3.07, 20.719], [9.191, 8.342, 24.96], [6.254, 6.777, 19.521], [0.126, 8.342, 23.435], [5.378, 8.341, 23.44], [2.79, 6.59, 24.536], [2.789, 3.093, 24.538], [3.939, 8.34, 24.964], [1.095, 6.68, 20.706], [2.791, 10.09, 24.538], [6.783, 3.092, 22.957], [6.746, 1.342, 24.91], [4.412, 2.616, 19.839], [5.696, 10.452, 15.98], [5.398, 1.361, 21.205], [5.326, 5.054, 16.362], [8.04, 4.967, 21.2], [3.14, 7.221, 20.718], [4.484, 7.782, 19.898], [8.833, 2.97, 19.031], [6.728, 2.264, 17.141], [2.171, 10.211, 14.581], [0.835, 3.189, 18.979], [9.763, 8.764, 14.64], [10.237, 6.088, 14.653], [4.296, 2.694, 15.423], [1.568, 6.174, 18.821], [2.762, 9.009, 15.411], [1.295, 1.124, 17.687], [3.82, 5.744, 13.61], [8.585, 9.109, 13.011], [5.913, 0.822, 17.46], [10.27, 1.761, 18.156], [5.406, 5.826, 12.973], [8.205, 8.892, 20.68], [8.644, 5.046, 13.649], [9.823, 7.469, 16.955], [3.947, 4.007, 16.228], [6.594, 6.133, 14.038]]}, "run_times": ["melt and quench of 2 cells with the learned potential PET-MAD, 64 runs (170 atoms): 2,165 to 5,495 s each on 4 vCPUs (AMD EPYC, Intel Xeon).", "r²SCAN relaxation, 128 runs (170 atoms): 115 to 897 s each on 16 vCPUs (AMD EPYC, Intel Xeon).", "HSE06 single point, 4 runs (170 atoms): 672 to 1,406 s each on 16 vCPUs (AMD EPYC, Intel Xeon)."]}